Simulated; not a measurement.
{"formula": "Cu4Zn3Ga", "space_group": "P4/mmm", "property": "Bader charges", "method": {"name": "r²SCAN, with Bader's analysis of the density", "program": "our DFT code", "known_error": "In our tests on over 100 crystals, our DFT code's and VASP's mean charges of an element differed by 0.01 e in the median, and by about 0.3 e at most, in perchlorates, where our DFT code's match a calculation with all the electrons."}, "notes": ["A Bader charge is not an oxidation state: in a salt it's usually smaller, and in an alloy it also counts how the atoms share the space.", "Our own script averages the atoms' charges, and gives any maximum of the density on a bond between two like atoms of a non-metal or metalloid to those atoms.", "Electrons between the atoms, as in an electride, count as an atom's unless the density has a maximum there."], "values": {"mean_charges_e": {"Cu": -0.18, "Zn": 0.19, "Ga": 0.14}, "mean_basin_volumes_Å3": {"Cu": 12.7, "Zn": 12.2, "Ga": 13.5}}, "structure": {"cell": {"a": 4.151, "c": 5.842}, "sites": [["Cu", "4i", 0, 0.5, 0.2495], ["Zn", "1a", 0, 0, 0], ["Zn", "1b", 0, 0, 0.5], ["Zn", "1c", 0.5, 0.5, 0], ["Ga", "1d", 0.5, 0.5, 0.5]], "relaxed_in": "r²SCAN", "starting_structure": "a calculated one from the Alexandria database"}, "ground_state": {"method": "r²SCAN", "program": "our DFT code", "energy_above_hull_meV_per_atom": 20, "magnetic_order": "none"}, "notes_on_the_results": {"notes": ["The remaining notes are on the crystal's structure and ground state.", "The crystal's relaxation began in space group Pmma with 16 atoms in the primitive cell, and ended within 0.03 Å of the higher symmetry of space group P4/mmm."]}, "run_times": {"this_property": ["Our DFT code, r²SCAN single point with Bader charges (8 atoms, 864 k-points): 34 s on 4 vCPUs (Intel Xeon)."]}}